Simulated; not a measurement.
{"formula": "Sc2SnS", "space_group": "R-3m", "property": "plasma frequency and Fermi velocity", "method": {"name": "r²SCAN", "program": "The DFT code and BoltzTraP2 26.3.1", "known_error": "In our tests on 28 metals, its plasma frequencies missed the measured ones by 13% in the median and were mostly too high, most of all in the magnets Fe and FeSn, at 1.7 and 2.6 times the measured."}, "notes": ["BoltzTraP2 interpolated the bands from 256 irreducible k-points. The sums over the Fermi surface are at 300 K, without spin–orbit coupling. The plasma frequency is Drude's, unscreened. All electrons are taken to have one mean free path λ, which isn't calculated. Correlations that make electrons heavier are left out."], "values": {"plasma_frequency_eV": 3.74, "rms_fermi_velocity_1e5_m_per_s": 4.27, "resistivity_times_mean_free_path_1e-16_ohm_m2": 16.7, "lowest_plasma_frequency_eV": 2.63, "highest_plasma_frequency_eV": 4.18, "resistivity_times_mean_free_path_along_best_axis_1e-16_ohm_m2": 13.9, "resistivity_times_mean_free_path_along_worst_axis_1e-16_ohm_m2": 28.2}, "structure": {"cell": {"a": 3.617, "c": 22.004}, "sites": [["Sc", "6c", 0, 0, 0.2336], ["Sn", "3a", 0, 0, 0], ["S", "3b", 0, 0, 0.5]], "relaxed_in": "r²SCAN", "starting_structure": "a calculated one from the Alexandria database"}, "ground_state": {"method": "r²SCAN", "program": "dft", "energy_above_hull_meV_per_atom": 81, "magnetic_order": "none"}, "notes_on_the_results": {"notes": ["The plasma frequency is 4.18 eV in the ab plane and 2.63 along c, with a root mean square of 3.74. On their own k-mesh, these sums have 0.61 states per eV and atom at the Fermi level.", "The resistivity times λ is 13.9 × 10⁻¹⁶ Ω m² in the ab plane and 28.2 along c, with a harmonic mean of 16.7."]}, "run_times": {"this_property": ["r²SCAN single point with band energies, 3 runs (4 atoms, 578 k-points): from 8 s (bands at 132 k-points) to 54 s (bands at 320 k-points) on 4 vCPUs, summing to 71 s.", "BoltzTraP2, band interpolation and Boltzmann transport, 2 runs (4 atoms, 4 bands): 4 s (132 irreducible k-points) and 4 s (256 irreducible k-points) on 4 vCPUs (Intel Xeon).", "Together these used 5.3 vCPU-minutes."]}}